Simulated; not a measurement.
{"fragment": "IrCl3", "formula": "IrCl3", "covered_by": "N(CH3)2*, 6 in the cell, or 3.8 a nm²", "face": "IrSi(011)", "about": "Part of a network of reactions for the thermal atomic layer deposition of IrSi on itself. The slab was cut from the crystal at rev-vdW-DF2's lattice (a = 5.556, b = 3.295, c = 6.265 Å), and is 7.4 Å thick, with its lowest 50% of atoms held and Si outermost. In rev-vdW-DF2 it had the lowest surface energy, by only 1 to 3%, of 38 endings of 9 low-index faces that aren't polar, each in its smallest cell, at chemical potentials midway between those of the film's equilibria with its two neighbouring solids. In rev-vdW-DF2's tests of this slab with Cl, CO and an adatom, a finer k-mesh than the energies' moved an energy of adsorption by up to 0.03 eV (1.6%), and more held layers by 0.07 eV (4.1%), where the percentages are of those energies' mean size.", "method": "Plane-wave PAW DFT in our DFT code. rev-vdW-DF2 made the structures and vibrations, from starts that learned potentials proposed, and r²SCAN+rVV10, optB88-vdW and RPBE are single points on those structures. optB88-vdW is close kin to rev-vdW-DF2, so their agreement shows little. RPBE has no dispersion, so it binds large fragments too weakly, to the slab and to each other. A star marks what is adsorbed. Energies are electronic, with no zero-point energy unless they say so. PET-MAD ran with D3 dispersion. The slab is Ir48Si48, with its lowest 48 atoms held, in a cell of 1.57 nm² by 25 Å, with a dipole correction. Its k-mesh is 2×2 shifted for structures and 2×2 shifted for energies, which are extrapolated from a Gaussian smearing of 0.2 eV. Each energy had a search for lower electronic states. rev-vdW-DF2's also tested for a magnet, and the other methods have spin only where it found one. In a bond or a structure the slab's atoms are marked (s) and the layer's (l), and z is from the slab's highest atom under the layer alone. Atoms count as bonded within 1.22 times the sum of their covalent radii plus 0.1 Å, and hollows of different stacking aren't told apart. Wavenumbers are with the slab held still, so by the reduced mass the stretch of a bond to one of its atoms is too low, by up to about half where that atom is much the lighter. The layer is held still too, so the stretch of a heavy atom's bond to one of its light atoms can be several times too low. The layer's copies are spectators, and whatever the equation names is added to them. Every structure has that same count, which stay whole on the slab but are arranged anew, and its energy is taken against the layer alone, as its own search arranged it, which needn't be the lowest way. What is added can squeeze the spectators into the rest of a small cell, which can cost more than on a wide face at this coverage. Only a metal atom that is added, bare or in a complex, may bond to spectators, and not if one of its ligands is their like. Any other bond to one counts as another species, and so as another step. Whether such a layer would form, or last at a process's temperature, isn't tested here.", "the_layer_alone_in_rev-vdW-DF2": {"copies_by_their_bonds": {"N to 1 Si": 6}}, "known_errors": ["Against 9 binding energies of H, O and small molecules on Ru, Rh and Ir, derived from measurements, the mean absolute error was 0.33 eV (29% of the mean size) in rev-vdW-DF2, 0.49 (43%) in r²SCAN+rVV10, 0.33 (29%) in optB88-vdW and 0.29 (25%) in RPBE. In rev-vdW-DF2, all of them were too strong. RPBE's error is mostly that of NH₃ and two alkanes, which it binds too weakly or not at all. In rev-vdW-DF2, 7 differences between them of over 0.2 eV (0.61 on average) were 25% off, and 100% had the right sign. So rev-vdW-DF2 missed our pass mark (0.2 eV and 25%, with differences under 50% off and 85% right in sign). Trends between faces are barely tested. No measured case had a halogen, a precursor or a large ligand, or was on Mo or a compound.", "In all 26 whole reactions that were checked against tabulated enthalpies (of metal halides, carbonyls and RuO₄), all four methods put the way from the gaseous precursor to the film too far uphill, by a mean 1.6 to 1.9 eV a molecule (47% to 57% of the mean size). Their spread doesn't show this error, and how it's shared among the steps is unknown.", "That check is of clean faces. Among spectators only two values were checked, water's binding among O on Ru and CO's barrier to burning among O on Rh (with 0.44 of a layer, against the measured 0.5), and the mean absolute error was 0.18 eV (20% of the mean size) in rev-vdW-DF2, 0.33 (37%) in r²SCAN+rVV10, 0.18 (21%) in optB88-vdW and 0.27 (30%) in RPBE. These are too few for a pass.", "A lower arrangement may exist. A fragment that is no step's reactant has seldom had such a start.", "Of 161 random states and tops on covered faces, a search twice as long from another seed found one lower by over 0.1 eV for 29 (18%), by 1.12 eV at most, and only a higher one for 25. It found one for 1 of the 2 that had none.", "In 14 random cases with no spin in the narrower cells, VASP's r²SCAN+rVV10 gave the saddles' heights over their two ends within 0.008 eV of this program's on average (1.0% of their mean size), and 0.04 eV at worst."], "search": "The learned potential PET-MAD relaxed 56 starts, and then 32 changes to the lowest. The starts brought the free molecule down onto the layer or into a hole in it, or took its poses from the clean face, so a lower form may lie behind a barrier. One more had DFT's state on the clean face, held while the spectators settled. Some were set aside, as it broke up (7 starts); a spectator broke up (3 starts). Another learned potential relaxed the lowest again. DFT relaxed 5 of the proposed structures.", "reaction": "IrCl3(g) → IrCl3*", "its_energy_eV": {"covered": {"rev-vdW-DF2": -4.14, "r²SCAN+rVV10": -4.43, "optB88-vdW": -4.22, "RPBE": -2.05, "range": "2.38 eV, 64% of their mean size (0.29 eV without RPBE)", "signs": "agree"}, "clean": {"rev-vdW-DF2": -4.75, "r²SCAN+rVV10": -4.98, "optB88-vdW": -4.71, "RPBE": -3.36}}, "rise_from_the_clean_face_eV": {"rev-vdW-DF2": 0.61, "r²SCAN+rVV10": 0.55, "optB88-vdW": 0.49, "RPBE": 1.31, "range": "0.82 eV, 111% of their mean size (0.12 eV without RPBE)", "signs": "agree"}, "entrance": "PET-MAD pressed the molecule through the layer onto the slab and lifted it off in several ways, and DFT relaxed only the highest point of the lowest one or two, with the height of its centre held and springs that keep its bonds from stretching far, which can raise it. A point whose layer then moved by over 0.8 Å is passed over, so the easiest way in may be lower. It lay 5.4 Å from the slab, and at -0.70 eV against the free molecule in rev-vdW-DF2. So no clear barrier over the gas was seen, but the potential may hide one further in. The layer moved by up to 0.5 Å in that relaxation, so a point further in may lie higher.", "in_rev-vdW-DF2": {"bonded": "Ir to 2 Ir and 2 Si; Cl to 1 Si", "bonded_on_the_clean_face": "Ir to 2 Ir and 2 Si; Cl to 1 Si; Cl to 1 Ir", "bonds_to_the_slab_Å": {"Ir1–Si(s)": [2.22, 2.47], "Ir1–Ir(s)": [2.73, 2.75], "Cl2–Si(s)": [2.18]}, "own_bonds_Å": {"Ir1–Cl2": 2.72, "Ir1–Cl3": 2.33, "Ir1–Cl4": 2.35}, "bader_charge_e": -1.84, "bader_charges_e": {"Ir1": -0.25, "Cl2": -0.65, "Cl3": -0.46, "Cl4": -0.49}, "work_function_eV": {"the_layer_alone": 3.96, "with_it": 4.76}, "to_the_nearest_spectators_Å": ["Cl3–H(l) 2.39", "Cl4–H(l) 2.75", "Cl3–H(l) 2.84"], "structure_Å": "Ir1 0.00 0.00 1.31; Cl2 -0.68 -2.49 2.16; Cl3 1.61 -0.18 2.97; Cl4 -1.42 1.16 2.78; Ir(s) 1.08 -0.76 -1.11; Ir(s) -1.52 0.27 -0.94; Si(s) 0.52 1.59 -0.14; Si(s) -0.81 -1.97 0.04; H(l) 3.92 0.29 2.56; H(l) -3.58 -0.50 2.48; H(l) 1.91 2.64 3.01"}, "doubts": ["Some of these results are doubtful; see the notes after them."], "notes_on_the_results": {"doubts": ["In rev-vdW-DF2 1 of 5 starts of IrCl3* didn't stay as they were. The lowest of those became IrCl2* + Cl*, 0.68 eV below the given state, which may be short-lived.", "On PET-MAD 7 of 56 starts of IrCl3* broke up, so it may split where it reaches the slab, as most of those starts put it in a ready hole in the layer. Its state is only the lowest that stayed whole.", "IrCl3* on the clean face is 0.27 eV higher in rev-vdW-DF2 in the lowest pose found with no bond past the usual limit.", "In rev-vdW-DF2 2 of 6 starts of IrCl3* on the clean face didn't stay as they were. The lowest of those became IrCl* + 2 Cl*, 1.14 eV below the given state, which may be short-lived.", "On PET-MAD 63 of 112 starts of IrCl3* on the clean face broke up, so it may split as it lands. Its state is only the lowest that stayed whole."]}, "run_times": ["a search for a fragment's layers with the learned potential PET-MAD (177 atoms): 5,671 s on 16 vCPUs (AMD EPYC).", "anneals by molecular dynamics, and relaxations with a learned potential, and not DFT (150 atoms): 94 s on one shared H100.", "relaxations with a learned potential, and not DFT, 2 runs (150 to 154 atoms): 1 to 2 s each on one shared H100.", "rev-vdW-DF2 relaxation of a slab in our DFT code, 10 runs (150 to 154 atoms): 131 to 1,415 s each on 16 vCPUs (AMD EPYC, Intel Xeon).", "rev-vdW-DF2 single point on a slab in our DFT code, with a search for lower electronic states, 7 runs (150 to 154 atoms): 42 to 1,091 s each on 16 vCPUs (AMD EPYC, Intel Xeon).", "a search for a fragment's poses with the learned potential PET-MAD (100 atoms): 922 s on 16 vCPUs (AMD EPYC).", "a search for a fragment's poses among spectators with the learned potential PET-MAD (154 atoms): 2,139 s on 16 vCPUs (AMD EPYC).", "a search for spectators' places around a held fragment with the learned potential PET-MAD (154 atoms): 262 s on 16 vCPUs (AMD EPYC).", "r²SCAN+rVV10 single point on a slab in our DFT code, with a search for lower electronic states, 4 runs (150 to 154 atoms): 147 to 814 s each on 16 vCPUs (AMD EPYC, Intel Xeon).", "optB88-vdW single point on a slab in our DFT code, with a search for lower electronic states, 4 runs (150 to 154 atoms): 67 to 470 s each on 16 vCPUs (AMD EPYC, Intel Xeon).", "RPBE single point on a slab in our DFT code, with a search for lower electronic states, 4 runs (150 to 154 atoms): 29 to 362 s each on 16 vCPUs (AMD EPYC, Intel Xeon).", "rev-vdW-DF2 force constants of an adsorbate by finite differences in our DFT code (154 atoms): 828 s on 16 vCPUs (Intel Xeon).", "rev-vdW-DF2 relaxation with a molecule's height held in our DFT code, with the learned potential PET-MAD choosing the steps, 2 runs (154 atoms): 626 to 1,270 s each on 16 vCPUs (AMD EPYC, Intel Xeon)."]}